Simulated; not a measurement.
{"formula": "Ni2Pd3Pt", "space_group": "C2/m", "property": "relaxed structure and formation energy", "method": {"name": "r²SCAN", "program": "dft", "known_error": "On magnetic metals in our tests, it missed measured formation enthalpies by 0.08 eV per atom and volumes by 2% on average. Its competing phases and elements may have used any of our builds. Put on one zero, their energies agreed within 0.13 meV per atom in nine of ten, but about one magnetic run in fifty ended in another state."}, "notes": ["A learned potential took the relaxation's first steps, and DFT finished it. No distortion of lower symmetry was looked for, except any that an order of spins or orbitals brings, so the crystal may be unstable against one.", "The values with spin–orbit coupling rest on a further run, with no atom moved and the spins started along c. All the others leave it out.", "The hull is built from a list of measured and predicted phases of these elements, in the same method. Most of those were relaxed by a learned potential and then loosely by DFT, which in a few left the potential's cell as it was.", "In our tests the cohesive energies of 22 transition metals missed by 0.4 eV per atom on average, and a compound carries its elements' errors in proportion.", "The states at the Fermi level are averaged over about 0.1 eV.", "A label such as Ni1 counts that element's sites, in the structure's order.", "The formation energy is relative to ferromagnetic fcc Ni, fcc Pd (ferromagnetic in r²SCAN, unlike the real metal; the moments lower that metal by about 10 meV per Pd atom) and fcc Pt.", "Our list of phases has no other structure of this formula, so none was compared.", "r²SCAN can give a metal moments that are too large, or that the real one lacks, and can choose the wrong order."], "values": {"formation_energy_eV_per_atom": -0.04, "energy_above_hull_meV_per_atom": 19, "cohesive_energy_eV_per_atom": 4.59, "band_gap_eV": 0.0, "states_at_fermi_level_per_eV_per_atom": 0.77, "unenhanced_sommerfeld_coefficient_mJ_per_K2_per_mol_of_atoms": 1.81, "density_g_per_cm3": 12.69, "volume_Å3_per_atom": 13.78, "magnetic_order": "ferromagnetic", "kind_of_order_is_decided_in_this_method": true, "net_moment_μB_per_formula_unit": 3.13, "formation_energy_with_spin_orbit_eV_per_atom": -0.036, "band_gap_with_spin_orbit_eV": 0.0, "states_at_fermi_level_with_spin_orbit_per_eV_per_atom": 0.83, "dimensions_of_bonding": 3, "is_polar": false, "nearest_neighbours_Å": {"Ni–Ni": 2.54, "Ni–Pt": 2.54, "Ni–Pd": 2.61}, "neighbours": {"Ni1": "4 Ni (1 at 2.54, 1 at 2.62 and 2 at 2.77 Å), 4 Pt (2 at 2.56 and 2 at 2.74 Å) and 4 Pd (1 at 2.64, 2 at 2.65 and 1 at 2.69 Å) [cuboctahedron]", "Ni2": "3 Pt (1 at 2.54 and 2 at 2.61 Å), 4 Pd (1 at 2.61, 2 at 2.64 and 1 at 2.68 Å) and 5 Ni (1 at 2.62, 2 at 2.64 and 2 at 2.77 Å) [cuboctahedron]", "Pd1": "3 Ni at 2.64 Å, 8 Pd at 2.67 to 2.83 Å and 1 Pt at 2.69 Å [cuboctahedron]", "Pd2": "2 Ni at 2.61 and 2.69 Å, 8 Pd (4 at 2.72, 2 at 2.76 and 2 at 2.81 Å) and 2 Pt at 2.74 Å [cuboctahedron]", "Pd3": "3 Ni (2 at 2.65 and 1 at 2.68 Å), 8 Pd at 2.67 to 2.83 Å and 1 Pt at 2.76 Å [cuboctahedron]", "Pt": "7 Ni at 2.54 to 2.74 Å, 1 Pt at 2.65 Å and 4 Pd (1 at 2.69, 2 at 2.74 and 1 at 2.76 Å) [cuboctahedron]"}, "lowest_mixture_of_other_formulas": [{"formula": "NiPd3", "space_group": "P4/mmm", "share_of_atoms": 0.667, "formation_energy_eV_per_atom": -0.023, "structure_is_by_analogy": true}, {"formula": "NiPt", "space_group": "P4/mmm", "share_of_atoms": 0.333, "formation_energy_eV_per_atom": -0.132, "structure_is_from": "the Materials Project"}], "energy_above_that_mixture_meV_per_atom": 19}, "structure": {"cell": {"a": 11.472, "b": 3.824, "c": 8.417, "beta": 116.41}, "sites": [["Ni", "4i", 0.0417, 0, 0.3831], ["Ni", "4i", 0.2854, 0, 0.6208], ["Pd", "4i", 0.126, 0, 0.138], ["Pd", "4i", 0.2069, 0, 0.8678], ["Pd", "4i", 0.4639, 0, 0.1391], ["Pt", "4i", 0.3735, 0, 0.3928]], "relaxed_in": "r²SCAN", "before_relaxation": {"source": "a calculated one from the Alexandria database", "space_group": "C2/m", "cell": {"a": 11.607, "b": 3.836, "c": 8.522, "beta": 116.65}, "sites": [["Ni", "4i", 0.044, 0, 0.3832], ["Ni", "4i", 0.2843, 0, 0.6128], ["Pd", "4i", 0.1267, 0, 0.1379], ["Pd", "4i", 0.2063, 0, 0.8676], ["Pd", "4i", 0.4647, 0, 0.1394], ["Pt", "4i", 0.375, 0, 0.3905]]}}, "run_times": {"relaxation_and_ground_state": ["The learned potential PET-OMat, first guess at the structure, which DFT may not use (12 atoms): 8 s on 4 vCPUs (Intel Xeon).", "r²SCAN single point, 2 runs (12 atoms): 27 s (60 k-points, spin-polarised) and 30 s (288 k-points, light settings) on 4 vCPUs.", "r²SCAN single point, 39 runs (spin-polarised): from 15 s (12 atoms, 288 k-points, light settings) to 87 s (24 atoms, 144 k-points, light settings) on 16 vCPUs, summing to 29 min.", "r²SCAN relaxation, 2 runs (spin-polarised): 26 s (12 atoms, 240 k-points, 6 steps) and 93 s (24 atoms, 324 k-points, 4 steps) on 16 vCPUs (AMD EPYC).", "r²SCAN single point with band energies (12 atoms, 648 k-points, bands at 314 k-points, spin-polarised): 76 s on 16 vCPUs (AMD EPYC).", "r²SCAN single point with density of states (12 atoms, 108 k-points, 864-point k-mesh for the density of states, spin-polarised): 26 s on 16 vCPUs (AMD EPYC).", "r²SCAN+SOC single point with density of states (12 atoms, 108 k-points, 864-point k-mesh for the density of states): 98 s on 16 vCPUs (AMD EPYC).", "Together these used 9.1 vCPU-hours."]}}